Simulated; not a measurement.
{"material": "amorphous Sn₆₉Al₃₁ oxide", "family": "amorphous oxide semiconductors", "design": {"base": "Sn", "second": "Al", "second_percent": 31, "third": null, "third_percent": 0, "fourth": null, "fourth_percent": 0}, "nominal_atomic_percent": {"Al": 10.9, "O": 64.85, "Sn": 24.25}, "method": "One cell of this glass, which learned potentials quenched from the melt and DFT then relaxed. One cell's values scatter about the glass's. Springs kept the hot anions from pairing. So fast a quench leaves more disorder than a real glass has, and the composition may really crystallise or unmix. VASP then calculated the cells in r²SCAN+rVV10 at one k-point, without spin. A cell counts as relaxed if no force is over 0.15 eV/Å. A learned potential proposes how the ions follow a strain or a field, and directions in which it slides are pinned. That can leave one cell's modulus a fifth too high. The moduli are Voigt's averages, an upper bound. Neighbours are counted within 1.32 times the cation's usual distance to its three nearest anions, and their means are over the cations. The mean bond length averages each kind of bond's median. The formation energy is from the elements' crystals and molecules, whose runs had their own cutoff and k-meshes, with no correction. The electrons' responses are plain r²SCAN's. The spectrum is of independent electrons on a finer mesh, with the empty bands raised by HSE06's shift. Tauc's line is fitted where α is 30,000 to 200,000 per cm, and no gap is given where it ends well below the cells' lowest transitions. The index is at 633 nm, from ε∞ in a finite field, with that spectrum's dispersion.", "check_against_measurements": {"summary": "Against measurements on dense films and bulk glasses of oxides and oxynitrides, this method's mean error, and its root-mean-square error in a change, were: density 1% low and 5% (45 cases); Young's modulus 18% low and 21% (29 cases); index 1% high and 3% (34 cases); dielectric constant κ 3% low and 37% (76 cases); Tauc gap 13% low and 23% (31 cases, and 1 with no value). Over amorphous materials of all sorts, they were 1% high and 2% for 50 bond lengths, and 1% high and 13% for 53 coordination numbers. No formation energy or thermal conductivity was compared.", "properties": {"density": {"bar": "met", "least_change_taken_as_resolved": "12%"}, "Young's modulus": {"bar": "missed, with an error in a change of 21% (23% among films), against a bar of 11% and 64% for predicting no change", "least_change_taken_as_resolved": "26%"}, "refractive index": {"bar": "missed, with an error in a change of 4.1% among films, against a bar of 3.5% and 19% for predicting no change", "least_change_taken_as_resolved": "7%"}, "dielectric constant κ": {"bar": "missed, with an error in a change of 37% (45% among films), against a bar of 15% and 90% for predicting no change", "least_change_taken_as_resolved": "57%"}, "mean bond length": {"bar": "missed, with an error in a change of 2.7% among films, against a bar of 2% and 22% for predicting no change", "least_change_taken_as_resolved": "4%"}, "mean coordination number": {"bar": "missed, with an error in a change of 13% (15% among films), against a bar of 10% and 69% for predicting no change", "least_change_taken_as_resolved": "17%"}}}, "atoms_in_the_cell": {"Al": 10, "O": 63, "Sn": 24}, "density_g_per_cm3": 5.707, "youngs_modulus_gpa": 147.766, "mean_coordination": 5.618, "mean_bond_length_angstrom": 2.017, "formation_energy_ev_per_atom": -2.088, "static_dielectric_constant": 12.504, "refractive_index": 1.962, "tauc_gap_ev": 2.871, "bulk_modulus_gpa": 118.383, "shear_modulus_gpa": 57.186, "electronic_dielectric_constant": 3.695, "hse06_gap_between_levels_at_gamma_ev": 2.572, "failures": [], "structure_from_the_learned_potential": {"cubic_cell_side_angstrom": 10.645, "positions_angstrom": {"Al": [[3.869, 9.717, 1.966], [1.516, 6.369, 9.723], [5.286, 3.666, 8.548], [6.236, 9.757, 0.393], [3.233, 8.623, 8.294], [3.241, 7.993, 5.005], [9.647, 3.061, 7.406], [3.81, 1.36, 7.626], [6.107, 7.224, 8.633], [9.167, 5.78, 9.003]], "O": [[5.652, 5.357, 7.695], [2.252, 8.118, 6.822], [9.867, 4.886, 3.29], [3.868, 3.919, 9.879], [8.039, 6.104, 5.509], [10.581, 9.331, 2.103], [3.755, 7.763, 3.152], [2.357, 8.965, 1.228], [2.293, 5.024, 5.739], [5.139, 1.797, 8.972], [7.595, 6.656, 1.794], [7.616, 9.556, 1.766], [2.559, 1.135, 6.212], [2.062, 5.123, 2.54], [3.789, 3.445, 7.447], [5.07, 0.083, 3.131], [5.226, 8.631, 1.37], [10.614, 6.759, 8.803], [1.558, 7.966, 4.159], [4.164, 9.464, 5.365], [6.393, 8.07, 7.047], [6.657, 3.658, 9.803], [6.626, 3.014, 7.365], [9.201, 4.973, 10.632], [4.564, 0.063, 0.55], [2.265, 5.544, 8.348], [5.396, 5.846, 0.791], [9.435, 8.589, 10.585], [7.289, 0.089, 7.826], [6.498, 8.129, 3.934], [7.33, 10.023, 5.395], [10.451, 10.037, 8.847], [4.291, 2.65, 4.148], [2.584, 2.794, 1.333], [1.17, 0.754, 0.526], [5.075, 2.963, 1.301], [5.065, 1.12, 6.264], [7.138, 3.763, 4.65], [0.749, 2.923, 7.345], [7.526, 3.858, 2.069], [7.451, 1.582, 3.33], [10.632, 0.784, 3.852], [4.079, 10.133, 8.07], [0.338, 10.07, 6.036], [8.977, 4.659, 7.63], [9.146, 2.026, 8.658], [9.177, 8.388, 4.021], [6.597, 8.69, 9.63], [1.595, 2.685, 4.085], [7.432, 0.36, 10.375], [1.793, 8.354, 9.357], [2.622, 1.637, 9.054], [1.047, 4.568, 10.279], [2.72, 6.386, 0.459], [10.224, 2.699, 1.965], [4.34, 6.729, 5.488], [9.552, 2.593, 5.618], [7.502, 6.309, 9.305], [4.321, 7.298, 8.526], [4.665, 4.979, 3.085], [2.594, 0.134, 3.121], [0.141, 6.769, 1.458], [9.021, 8.366, 7.293]], "Sn": [[0.679, 9.576, 0.104], [10.627, 4.663, 1.44], [8.891, 3.183, 3.618], [3.905, 1.827, 0.03], [7.25, 1.816, 8.985], [1.994, 7.243, 2.209], [7.221, 4.652, 6.463], [8.404, 9.568, 9.061], [3.703, 5.748, 7.019], [1.234, 1.565, 2.326], [0.713, 1.608, 5.657], [2.943, 4.2, 4.155], [3.72, 4.674, 1.105], [5.62, 7.037, 2.514], [5.722, 9.956, 6.786], [3.839, 0.711, 4.664], [0.379, 8.54, 7.578], [5.961, 3.092, 3.089], [9.031, 8.03, 1.873], [2.073, 3.558, 8.726], [0.234, 9.461, 4.113], [7.823, 8.006, 5.563], [6.948, 10.238, 3.475], [7.248, 5.053, 0.457]]}}, "structure_relaxed_by_dft": {"cubic_cell_side_angstrom": 10.629, "positions_angstrom": {"Al": [[3.866, 9.685, 1.968], [1.518, 6.362, 9.709], [5.276, 3.655, 8.534], [6.229, 9.745, 0.396], [3.232, 8.617, 8.284], [3.24, 7.982, 4.998], [9.627, 3.068, 7.384], [3.807, 1.368, 7.61], [6.097, 7.22, 8.62], [9.151, 5.778, 8.989]], "O": [[5.634, 5.343, 7.685], [2.258, 8.097, 6.81], [9.846, 4.876, 3.287], [3.861, 3.91, 9.855], [8.005, 6.084, 5.476], [10.561, 9.332, 2.093], [3.75, 7.762, 3.148], [2.355, 8.943, 1.225], [2.272, 5.035, 5.736], [5.132, 1.79, 8.966], [7.58, 6.647, 1.788], [7.618, 9.542, 1.76], [2.551, 1.127, 6.197], [2.049, 5.115, 2.545], [3.781, 3.425, 7.425], [5.067, 0.08, 3.127], [5.233, 8.611, 1.376], [10.605, 6.747, 8.788], [1.558, 7.954, 4.157], [4.168, 9.446, 5.36], [6.386, 8.056, 7.032], [6.641, 3.652, 9.796], [6.625, 3.002, 7.361], [9.188, 4.977, 10.617], [4.554, 0.052, 0.554], [2.262, 5.535, 8.334], [5.379, 5.837, 0.786], [9.425, 8.567, 10.559], [7.287, 0.099, 7.821], [6.489, 8.115, 3.932], [7.334, 10.01, 5.39], [10.444, 10.031, 8.832], [4.268, 2.644, 4.137], [2.573, 2.797, 1.334], [1.209, 0.752, 0.522], [5.063, 2.94, 1.298], [5.065, 1.126, 6.25], [7.105, 3.75, 4.645], [0.747, 2.927, 7.323], [7.499, 3.864, 2.065], [7.439, 1.574, 3.309], [10.608, 0.78, 3.847], [4.074, 10.125, 8.061], [0.338, 10.047, 6.032], [8.96, 4.666, 7.612], [9.145, 2.039, 8.653], [9.167, 8.368, 4.013], [6.591, 8.681, 9.616], [1.578, 2.686, 4.086], [7.431, 0.367, 10.375], [1.795, 8.348, 9.341], [2.61, 1.63, 9.035], [1.051, 4.562, 10.266], [2.717, 6.375, 0.458], [10.197, 2.683, 1.947], [4.336, 6.701, 5.459], [9.527, 2.591, 5.605], [7.485, 6.299, 9.285], [4.315, 7.29, 8.512], [4.657, 4.972, 3.082], [2.585, 0.127, 3.118], [0.136, 6.761, 1.464], [9.009, 8.337, 7.279]], "Sn": [[0.687, 9.564, 0.105], [10.61, 4.646, 1.438], [8.862, 3.176, 3.6], [3.885, 1.811, 0.032], [7.249, 1.823, 8.991], [1.991, 7.226, 2.21], [7.199, 4.643, 6.452], [8.397, 9.561, 9.049], [3.697, 5.749, 7.008], [1.226, 1.564, 2.323], [0.704, 1.603, 5.651], [2.927, 4.197, 4.159], [3.712, 4.661, 1.1], [5.61, 7.015, 2.52], [5.725, 9.949, 6.779], [3.836, 0.706, 4.657], [0.379, 8.525, 7.564], [5.943, 3.076, 3.082], [9.019, 8.012, 1.861], [2.064, 3.554, 8.712], [0.231, 9.445, 4.102], [7.815, 7.987, 5.551], [6.948, 10.219, 3.47], [7.232, 5.052, 0.452]]}}, "run_times": ["melt and quench on the learned potential PET-MAD-S 1.6 (with VASP's single points, to correct its pressure), 6 runs (97 to 102 atoms): 2,251 to 4,999 s each on 16 vCPUs (AMD EPYC).", "r²SCAN+rVV10 relaxation in VASP, 6 runs (97 to 102 atoms): 300 to 954 s each on 16 vCPUs (AMD EPYC, Intel Xeon).", "r²SCAN response to a field in VASP, 4 runs (97 to 102 atoms): 1,038 to 2,095 s each on 16 vCPUs (AMD EPYC, Intel Xeon).", "r²SCAN+rVV10 force constants in VASP, 4 runs (97 to 102 atoms): 511 to 696 s each on 16 vCPUs (AMD EPYC, Intel Xeon).", "r²SCAN+rVV10 elastic constants in VASP, 6 runs (97 to 102 atoms): 827 to 1,755 s each on 16 vCPUs (AMD EPYC, Intel Xeon).", "HSE06 levels in VASP, 4 runs (97 to 102 atoms): 192 to 371 s each on 16 vCPUs (AMD EPYC, Intel Xeon).", "r²SCAN optical spectrum in VASP, 4 runs (97 to 102 atoms): 1,087 to 1,959 s each on 16 vCPUs (AMD EPYC)."]}